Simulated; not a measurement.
{"formula": "MgAu6Sn", "space_group": "P4/mmm", "property": "optical response and colour of a metal", "method": {"name": "r²SCAN", "program": "dft", "known_error": "In our tests on 21 metals, its reflectance near 633 nm missed the measured one by 4 percentage points in the median, but by 19 to 28 in copper, TiN and AuAl₂, and in an earlier test by 38 in VN."}, "notes": ["The spectrum is that of independent particles, without local fields or spin–orbit coupling. The free electrons' damping isn't calculated, but taken as 0.1 eV. The transitions between bands are smeared by 0.1 eV, and their lifetimes, which would smooth peaks and dips, are left out.", "A reflectance is a flat surface's at normal incidence, and the colour is that of its mirror reflection in daylight. They and ε are means over polarisations. The film is free-standing and has that mean ε, and the sunlight is AM1.5G. The sphere is far smaller than the wavelength, and a value for a range is a mean over photon energy.", "r²SCAN puts the filled d bands of Au too high, so any transitions from them begin too low, in a true metal by some tenths of an eV.", "The lowest plasmon is taken as the first energy at which ε₁ rises through zero with an ε₂ under 2, or under 5 if that zero is sharp."], "structure": {"cell": {"a": 4.123, "c": 8.561}, "sites": [["Mg", "1a", 0, 0, 0], ["Au", "1c", 0.5, 0.5, 0], ["Au", "1d", 0.5, 0.5, 0.5], ["Au", "4i", 0, 0.5, 0.2372], ["Sn", "1b", 0, 0, 0.5]], "relaxed_in": "r²SCAN", "starting_structure": "a calculated one from the Alexandria database"}, "values": {"unscreened_plasma_energy_of_free_electrons_eV": 6.75, "least_unscreened_plasma_energy_over_polarisations_eV": 6.41, "polarisation_of_plasmon_and_onset": "none, as they are those of the mean ε", "lowest_plasmon_eV": null, "interband_onset_eV": null, "reflectance_percent": {"450 nm": 62, "550 nm": 70, "633 nm": 76, "650 nm": 75}, "permittivity_at_633_nm": {"ε1": -18, "ε2": 15}, "interband_ε2": {"0.5 eV": 114, "0.75 eV": 67, "1 eV": 33, "1.25 eV": 19, "1.5 eV": 18, "2 eV": 13, "3 eV": 7.5, "5 eV": 5.1}, "plasmonic_quality_−ε1/ε2_at_633_nm": 1.2, "colour_CIELAB": {"L*": 87, "a*": 4, "b*": 7, "C*": 8}, "sunlight_absorbed_by_an_opaque_piece_percent": 24, "daylight_through_a_10_nm_film_percent": 32, "width_of_hyperbolic_range_eV": 0.0, "absorption_of_a_small_sphere_in_water_um2_per_um3": {"400 to 700 nm": 21, "700 to 1350 nm": 3.0}, "mean_interband_ε2_from_800_to_2500_nm": 44}, "ground_state": {"method": "r²SCAN", "program": "dft", "energy_above_hull_meV_per_atom": 65, "magnetic_order": "none"}, "notes_on_the_results": {"notes": ["The free electrons' plasma energy is 6.75 eV (6.9 across c and 6.4 along c). The mean ε₁ first rises through zero at 9.30 eV, but with an ε₂ of 2.5 that is too damped to count as a plasmon. With such a loss a zero counts only if its width is under a fifth of its energy, and this one's width is 9.17 eV. The mean ε has no plasmon up to 22 eV.", "The mean ε₂ of the transitions between bands is already over 1 at 0.3 eV, the lowest energy that is looked at, so no onset is given.", "The absorption of a small sphere of it in water has no strong, clear peak between 0.5 and 5 eV, but rises to 92 μm² per μm³ by 5 eV. The sphere's plasmon needs ε₁ near −3.5 and a small ε₂."]}, "run_times": {"this_property": ["r²SCAN single point with independent-particle optics (8 atoms, 432 k-points, 114 bands, k·p interpolation between the k-points): 1.9 min on 4 vCPUs (Intel Xeon)."]}}